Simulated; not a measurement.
{"step": "HCHO* → CH2* + O*", "covered_by": "dmpd*, 2 in the cell, or 1.3 a nm²", "abbreviations": {"dmpd": "2,4-dimethylpentadienyl, C7H11"}, "face": "Ru(0001)", "about": "Part of a network of reactions for the thermal atomic layer deposition of Ru on itself. The slab was cut from the crystal at rev-vdW-DF2's lattice (a = 2.711, c = 4.276 Å), and is 6.4 Å thick, with its lowest 50% of atoms held. In rev-vdW-DF2's tests of this slab with Cl, CO and an adatom, a finer k-mesh than the energies' moved an energy of adsorption by up to 0.01 eV (0.5%), a wider cell (where the site was the same) by 0.01 eV (0.6%), and more held layers by 0.07 eV (3.3%), where the percentages are of those energies' mean size.", "method": "Plane-wave PAW DFT in our DFT code. rev-vdW-DF2 made the structures and vibrations, from starts that learned potentials proposed, and r²SCAN+rVV10, optB88-vdW and RPBE are single points on those structures. optB88-vdW is close kin to rev-vdW-DF2, so their agreement shows little. RPBE has no dispersion, so it binds large fragments too weakly, to the slab and to each other. A star marks what is adsorbed. Energies are electronic, with no zero-point energy unless they say so. PET-MAD ran with D3 dispersion. The slab is Ru100, with its lowest 50 atoms held, in a cell of 1.59 nm² by 25 Å, with a dipole correction. Its k-mesh is 2×2 shifted for structures and 3×3 shifted for energies, which are extrapolated from a Gaussian smearing of 0.2 eV. Each energy had a search for lower electronic states. rev-vdW-DF2's also tested for a magnet, and the other methods have spin only where it found one. In a bond or a structure the slab's atoms are marked (s) and the layer's (l), and z is from the slab's highest atom under the layer alone. Atoms count as bonded within 1.22 times the sum of their covalent radii plus 0.1 Å, and hollows of different stacking aren't told apart. Wavenumbers are with the slab held still, so by the reduced mass the stretch of a bond to one of its atoms is too low, by up to about half where that atom is much the lighter. The layer is held still too, so the stretch of a heavy atom's bond to one of its light atoms can be several times too low. The layer's copies are spectators, and whatever the equation names is added to them. Every structure has that same count, which stay whole on the slab but are arranged anew, and its energy is taken against the layer alone, as its own search arranged it, which needn't be the lowest way. What is added can squeeze the spectators into the rest of a small cell, which can cost more than on a wide face at this coverage. Only a metal atom that is added, bare or in a complex, may bond to spectators, and not if one of its ligands is their like. Any other bond to one counts as another species, and so as another step. Whether such a layer would form, or last at a process's temperature, isn't tested here. Each reactant and product is at its lowest found, in a cell of its own with the whole layer.", "the_layer_alone_in_rev-vdW-DF2": {"copies_by_their_bonds": {"C to 1 Ru (×3); C to 3 Ru (×2); H to 1 Ru": 2}}, "search": "The learned potential PET-MAD began 18 scans and 40 guesses with the bonds half made, tried tops in 112 further arrangements of the spectators, and refined the lowest. DFT tried 3 of its lowest paths, and a lower one may exist. Moves between sites, of the spectators too, are taken to be faster than the step.", "known_errors": ["Against 15 barriers of small molecules on Ru, Rh, Ir and NiAl, derived from measurements (three are those of functionals that match molecular beams, one of them RPBE), the mean absolute error was 0.41 eV (46% of the mean size) in rev-vdW-DF2, 0.50 (55%) in r²SCAN+rVV10, 0.35 (39%) in optB88-vdW and 0.16 (18%) in RPBE. On average rev-vdW-DF2 put the 7 from the gas 0.56 eV (77%) too low, the 5 splittings on the surface 0.29 eV (31%) too low and the 3 recombinations 0.28 eV (22%) too high. In rev-vdW-DF2, 29 differences between them of over 0.2 eV (0.87 on average) were 58% off, and 86% had the right sign. So rev-vdW-DF2 missed our pass mark (0.2 eV and 25%, with differences under 50% off and 85% right in sign). RPBE met it. Trends between faces are barely tested. No measured case had a halogen, a precursor or a large ligand, or was on Mo or a silicide.", "That check is of clean faces. Among spectators only two values were checked, water's binding among O on Ru and CO's barrier to burning among O on Rh (with 0.44 of a layer, against the measured 0.5), and the mean absolute error was 0.18 eV (20% of the mean size) in rev-vdW-DF2, 0.33 (37%) in r²SCAN+rVV10, 0.18 (21%) in optB88-vdW and 0.27 (30%) in RPBE. These are too few for a pass.", "A lower arrangement may exist. A fragment that is no step's reactant has seldom had such a start.", "Of 161 random states and tops on covered faces, a search twice as long from another seed found one lower by over 0.1 eV for 29 (18%), by 1.12 eV at most, and only a higher one for 25. It found one for 1 of the 2 that had none.", "In 14 random cases with no spin in the narrower cells, VASP's r²SCAN+rVV10 gave the saddles' heights over their two ends within 0.008 eV of this program's on average (1.0% of their mean size), and 0.04 eV at worst."], "outcome": "The top is a saddle that was converged on DFT's forces, with a negative curvature along its mode. DFT relaxations from its two sides gave the structures before and after it. Those could stop at 0.05 eV/Å, so either may be a shelf and no true minimum.", "top_above_the_reactants_eV": {"covered": {"rev-vdW-DF2": 1.09, "r²SCAN+rVV10": 1.13, "optB88-vdW": 1.09, "RPBE": 1.08, "range": "0.05 eV, 5% of their mean size (0.04 eV without RPBE)"}, "clean": {"rev-vdW-DF2": 0.83, "r²SCAN+rVV10": 0.89, "optB88-vdW": 0.82, "RPBE": 0.85}}, "top_above_the_free_molecule_eV": {"covered": {"rev-vdW-DF2": -0.4, "r²SCAN+rVV10": -0.55, "optB88-vdW": -0.4, "RPBE": 0.47, "range": "1.02 eV, 224% of their mean size (0.15 eV without RPBE)", "signs": "differ, but only by RPBE's"}, "clean": {"rev-vdW-DF2": -0.56, "r²SCAN+rVV10": -0.72, "optB88-vdW": -0.54, "RPBE": 0.26}}, "top_above_the_products_eV": {"covered": {"rev-vdW-DF2": 2.1, "r²SCAN+rVV10": 2.29, "optB88-vdW": 1.99, "RPBE": 2.01, "range": "0.30 eV, 14% of their mean size (0.30 eV without RPBE)"}, "clean": {"rev-vdW-DF2": 2.01, "r²SCAN+rVV10": 2.24, "optB88-vdW": 1.9, "RPBE": 1.87}}, "reaction_energy_eV": {"covered": {"rev-vdW-DF2": -1.01, "r²SCAN+rVV10": -1.16, "optB88-vdW": -0.9, "RPBE": -0.93, "range": "0.26 eV, 26% of their mean size (0.26 eV without RPBE)", "signs": "agree"}, "clean": {"rev-vdW-DF2": -1.17, "r²SCAN+rVV10": -1.35, "optB88-vdW": -1.08, "RPBE": -1.02}}, "rise_of_the_top_from_the_clean_face_eV": {"rev-vdW-DF2": 0.16, "r²SCAN+rVV10": 0.17, "optB88-vdW": 0.14, "RPBE": 0.21, "range": "0.07 eV, 41% of their mean size (0.03 eV without RPBE)", "signs": "agree"}, "rates": {"about": "By transition-state theory, at kT/h over the highest in free energy of the top and the two sides, with no tunnelling, diffusion or count of equivalent paths. Where two fragments meet, a constant is per site, and is to be multiplied by both coverages. The adsorbate's atoms vibrate harmonically on a rigid slab, with imaginary modes and those under 50 cm⁻¹ raised to that, which understates the entropy of what is loosely bound. They leave out the layer's own vibrations and the entropy of its arrangements.", "°C": [200, 300, 400], "forward": {"rev-vdW-DF2_zero_point_change_to_the_top_eV": -0.08, "rev-vdW-DF2_prefactor_over_the_top_at_300_°C_per_s": "1.5e+13", "log10_rate_constant_per_s": {"rev-vdW-DF2": [2.3, 4.3, 5.7], "r²SCAN+rVV10": [1.9, 3.9, 5.4], "optB88-vdW": [2.3, 4.2, 5.6], "RPBE": [2.4, 4.3, 5.7], "range": [0.5, 0.4, 0.3], "range_without_RPBE": [0.4, 0.4, 0.3]}}, "backward": {"rev-vdW-DF2_zero_point_change_to_the_top_eV": 0.04, "rev-vdW-DF2_prefactor_over_the_top_at_300_°C_per_s": "2.4e+13", "log10_rate_constant_per_s": {"rev-vdW-DF2": [-9.5, -5.4, -2.6], "r²SCAN+rVV10": [-11.6, -7.2, -4.1], "optB88-vdW": [-8.3, -4.5, -1.8], "RPBE": [-8.6, -4.7, -2.0], "range": [3.3, 2.7, 2.3], "range_without_RPBE": [3.3, 2.7, 2.3]}}, "from_the_gas": {"about": "Of an ideal gas that is trapped at every collision, and then either leaves or takes this step, on 15 sites a nm². It assumes a free way to where the path begins, which may be a ready hole in the layer, so the real chance may be orders of magnitude lower.", "collisions_per_site_and_s_at_10_Pa": [15000.0, 13000.0, 12000.0], "log10_chance_per_collision_if_the_way_in_is_free": {"rev-vdW-DF2": [-0.2, -0.6, -0.9], "r²SCAN+rVV10": [0.0, -0.1, -0.2], "optB88-vdW": [-0.2, -0.6, -0.9], "RPBE": [-9.1, -8.1, -7.4], "range": [9.1, 8.0, 7.2], "range_without_RPBE": [0.2, 0.5, 0.7]}}}, "in_rev-vdW-DF2": {"apart": {"HCHO*": "C to 1 Ru; O to 2 Ru", "CH2*": "C to 3 Ru; H to 1 Ru", "O*": "O to 3 Ru"}, "along_the_path": {"before": {"eV_against_the_top_on_the_structures_mesh": -0.81, "parting_C1–O4_Å": 1.41, "bonded": "C to 1 Ru; O to 2 Ru"}, "top": {"eV_against_the_top_on_the_structures_mesh": 0.0, "parting_C1–O4_Å": 1.9, "bonded": "C to 1 Ru; O to 3 Ru"}, "after": {"eV_against_the_top_on_the_structures_mesh": -1.94, "parting_C1–O4_Å": 2.83, "bonded": "C to 3 Ru; H to 1 Ru; O to 3 Ru"}}, "at_the_top": {"bonds_to_the_slab_Å": {"C1–Ru(s)": [2.03], "O4–Ru(s)": [2.05, 2.06, 2.38]}, "own_bonds_Å": {"C1–H2": 1.1, "C1–H3": 1.1}, "bader_charge_e": -0.89, "bader_charges_e": {"C1": -0.13, "H2": 0.04, "H3": 0.03, "O4": -0.84}, "work_function_eV": {"the_layer_alone": 3.85, "with_it": 3.79}, "wavenumbers_cm-1": "518i 117 161 296 452 509 629 715 964 1323 2950 3030", "to_the_nearest_spectators_Å": ["H3–H(l) 2.68", "C1–H(l) 3.92"], "structure_Å": "C1 0.00 0.00 1.79; H2 -0.48 0.76 2.42; H3 0.41 -0.82 2.40; O4 -1.61 -0.90 1.33; Ru(s) 0.77 0.49 -0.01; Ru(s) -3.26 -1.84 -0.10; Ru(s) -0.52 -1.88 -0.11; Ru(s) -1.90 0.53 -0.11; H(l) 2.80 -1.99 2.08; H(l) 3.84 0.78 1.87"}}, "notes": ["Some of the clean face's values are from a cell of another width."], "doubts": ["The barrier to getting through the layer from the gas has no estimate here, and may be what limits this step."], "run_times": ["a search for a fragment's layers with the learned potential PET-MAD (244 atoms): 5,777 s on 16 vCPUs (AMD EPYC).", "anneals by molecular dynamics, and relaxations with a learned potential, and not DFT (136 atoms): 109 s on one shared H100.", "relaxations with a learned potential, and not DFT (136 atoms): 1 s on one shared H100.", "rev-vdW-DF2 relaxation of a slab in our DFT code, 4 runs (136 atoms): 282 to 364 s each on 16 vCPUs (AMD EPYC).", "rev-vdW-DF2 single point on a slab in our DFT code, with a search for lower electronic states, 4 runs (136 to 140 atoms): 92 to 1,194 s each on 16 vCPUs (AMD EPYC).", "a search for a fragment's poses with the learned potential PET-MAD (104 atoms): 192 s on 16 vCPUs (AMD EPYC).", "a search for a step's saddles with the learned potential PET-MAD, 2 runs (104 to 140 atoms): 784 to 2,279 s each on 16 vCPUs (AMD EPYC, Intel Xeon).", "a search for a fragment's poses among spectators with the learned potential PET-MAD (140 atoms): 450 s on 16 vCPUs (Intel Xeon).", "rev-vdW-DF2 search for a saddle and its ends in our DFT code, with the learned potential PET-MAD choosing the steps (140 atoms): 4,260 s on 16 vCPUs (Intel Xeon).", "r²SCAN+rVV10 single point on a slab in our DFT code, with a search for lower electronic states, 2 runs (136 to 140 atoms): 489 to 789 s each on 16 vCPUs (AMD EPYC, Intel Xeon).", "optB88-vdW single point on a slab in our DFT code, with a search for lower electronic states, 2 runs (136 to 140 atoms): 145 to 417 s each on 16 vCPUs (AMD EPYC, Intel Xeon).", "RPBE single point on a slab in our DFT code, with a search for lower electronic states, 2 runs (136 to 140 atoms): 104 to 117 s each on 16 vCPUs (AMD EPYC).", "rev-vdW-DF2 force constants of an adsorbate by finite differences in our DFT code (140 atoms): 1,527 s on 16 vCPUs (Intel Xeon)."]}